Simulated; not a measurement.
{"formula": "MgPdZn", "space_group": "Imma", "property": "electric field gradients and quadrupole couplings", "method": {"name": "r²SCAN", "program": "our DFT code", "known_error": "In our tests on 74 crystals, 83 quadrupole couplings of various elements lay typically 10% from the measured ones, and within 25% four times in five, though small ones can be far off."}, "notes": ["The gradients are for atoms at rest. Vzz is the tensor's principal value of largest size. A coupling is the size of eQVzz/h, for the isotope's tabulated quadrupole moment Q (Stone, IAEA, INDC(NDS)-0833, 2021).", "The gradient at Pd is what is left of large parts that cancel. In our repeats of gradients over 0.3 × 10²¹ V/m² that passed our other checks, our DFT code's and VASP's sizes differed by over a quarter at 3 of 36 sites of Pd and 12 of 55 of Pt."], "caution": "Some of these results are doubtful; see the notes after them.", "structure": {"cell": {"a": 4.97, "b": 5.517, "c": 7.051}, "sites": [["Mg", "4e", 0, 0.25, 0.6312], ["Pd", "4a", 0, 0, 0], ["Zn", "4c", 0.25, 0.25, 0.25]], "relaxed_in": "r²SCAN", "starting_structure": "a calculated one from the Alexandria database"}, "values": {"sites": {"Mg": {"Vzz_1e21_V_per_m2": 0.58, "asymmetry": 0.51, "isotope": "25Mg", "quadrupole_coupling_size_MHz": 2.8, "highest_NQR_line_MHz": 0.803}, "Pd": {"Vzz_1e21_V_per_m2": -11.3, "asymmetry": 0.11, "isotope": "105Pd", "quadrupole_coupling_size_MHz": 180, "highest_NQR_line_MHz": 53.8}, "Zn": {"Vzz_1e21_V_per_m2": -7.8, "asymmetry": 0.61, "Vzz_axis": "at 47° to its shortest bond (to Zn)", "isotope": "67Zn", "quadrupole_coupling_size_MHz": 23.0, "highest_NQR_line_MHz": 6.49}}}, "ground_state": {"method": "r²SCAN", "program": "our DFT code", "energy_above_hull_meV_per_atom": 11, "magnetic_order": "none"}, "notes_on_the_results": {"notes": ["At Mg and Pd, a coarser mesh of k-points may change the gradient by up to a quarter, or by 0.04 × 10²¹ V/m² where it is small."]}, "run_times": {"this_property": ["Our DFT code, r²SCAN single point with electric field gradients (6 atoms, 4,320 k-points): 15 s on 16 vCPUs (AMD EPYC).", "Our DFT code, r²SCAN single point with electric field gradients (6 atoms, 2,025 k-points): 34 s on 4 vCPUs (Intel Xeon).", "Together these used 6.3 vCPU-minutes."]}}